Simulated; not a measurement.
{"formula": "La2W2O9", "space_group": "P-1", "property": "vacancy", "of": {"defect": "W vacancy", "charge": 0}, "method": {"name": "r²SCAN supercell, relaxed in a fixed cell", "program": "dft", "known_error": "In 25 pure metals the vacancy's energy was 0.3 eV from the measured one on average and up to 1.1 eV off, and five vacancies other than O's in compounds with a gap were 0.2 to 1.1 eV too low; no alloy or metallic compound was checked, and of magnetic compounds only two oxides, whose O vacancies were 0.3 and 0.9 eV too high."}, "notes": ["Those differ slightly, which adds to the error of any difference between the runs, and can by itself fail a check.", "Only the neutral defect was calculated, though in a crystal with a gap a charged one may cost less.", "An element's sites are numbered in the order in which the structure lists them.", "The values leave out spin–orbit coupling.", "The remaining notes are on the crystal's structure and ground state.", "In a wide-gap oxide of Ti, V, Nb, Ta, Mo or W, the gap in r²SCAN is typically 0 to 15% below the measured edge of absorption, by our tests."], "values": {"formation_energy_with_its_atom_put_in_its_element_eV": null, "element_as": null, "change_of_net_moment_muB": null}, "structure": {"cell": {"a": 7.048, "b": 7.292, "c": 7.304, "alpha": 70.42, "beta": 83.41, "gamma": 84.98}, "sites": [["La", "2i", 0.124, 0.4123, 0.2708], ["La", "2i", 0.3427, 0.8486, 0.742], ["W", "2i", 0.2219, 0.9385, 0.2711], ["W", "2i", 0.3435, 0.3543, 0.7971], ["O", "2i", 0.0091, 0.0955, 0.2288], ["O", "2i", 0.1581, 0.7459, 0.4909], ["O", "2i", 0.1545, 0.354, 0.65], ["O", "2i", 0.1818, 0.5282, 0.9038], ["O", "2i", 0.2275, 0.8181, 0.0887], ["O", "2i", 0.3127, 0.0899, 0.4166], ["O", "2i", 0.3564, 0.1973, 0.0544], ["O", "2i", 0.4786, 0.4649, 0.292], ["O", "2i", 0.4873, 0.1542, 0.7233]], "relaxed_in": "r²SCAN", "starting_structure": "a measured one from the Crystallography Open Database"}, "ground_state": {"method": "r²SCAN", "program": "dft", "energy_above_hull_meV_per_atom": 0, "magnetic_order": "none"}, "notes_on_the_results": {"notes": ["Its energy isn't settled. One La lies 7.3 Å away, about as far as the supercell reaches, yet its bond to one O, which is 5.7 Å from the defect, goes from 2.46 to 2.76 Å. So the distortion may be that of the defect and its copies together, and a lone one's may differ. In a supercell of 104 atoms that repeats every 10.8 Å, the calculation gave 13.02 eV for the vacancy on W1, against bcc W (space group Im-3m). A lone vacancy's energy in this crystal may be very different, so nothing here counts as a value. A learned potential (PET-OMat) gave DFT its first guess. Six further starting structures for DFT, on one of the sites, had a new bond or two between the vacancy's anions. Those gave no clearly lower form."]}, "run_times": {"this_property": ["The learned potential PET-OMat, relaxations of a supercell with a vacancy (103 atoms, 2 defect positions): 6.5 min on 16 vCPUs (AMD EPYC).", "r²SCAN relaxation in a fixed cell, 12 runs (8 k-points): from 87 s (104 atoms, 9 steps) to 20 min (103 atoms, spin-polarised, 23 steps) on 16 vCPUs, summing to 98 min.", "r²SCAN single point, 21 runs: from 12 s (26 atoms, 48 k-points) to 3.5 min (103 atoms, 8 k-points, spin-polarised) on 16 vCPUs, summing to 37 min.", "r²SCAN single point (26 atoms, 32 k-points): 17 s on 4 vCPUs (AMD EPYC).", "r²SCAN single point (103 atoms, 8 k-points, spin-polarised): 12 min on 16 vCPUs (Intel Xeon).", "Together these used 41 vCPU-hours.", "Its runs, timed or not, include those on the perfect crystal, but not any shared ones behind its element's energy."]}}